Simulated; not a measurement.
{"step": "Ta(N(CH3)2)2N* → Ta(N(CH3)2)2* + N*", "face": "ε-TaN(10-11)", "about": "Part of a network of reactions for the thermal atomic layer deposition of TaN on itself. The slab was cut from the crystal at rev-vdW-DF2's lattice (a = 5.210, c = 2.913 Å), and is 9.2 Å thick, with its lowest 58% of atoms held and N outermost. In rev-vdW-DF2 it had the lowest surface energy of 12 endings with the film's own formula, of 4 low-index faces that aren't polar, each in its smallest cell. In rev-vdW-DF2's tests of this slab with Cl, CO and an adatom, a finer k-mesh than the energies' moved an energy of adsorption by up to 0.02 eV (0.7%), a wider cell (where the site was the same) by 0.006 eV (0.3%), and more held layers by 0.03 eV (1.1%), where the percentages are of those energies' mean size. Vibrations are taken on a rigid slab, so by the reduced mass the stretch of a bond to one of its N, other than H's, can be a quarter or more too low. The film is taken to be this form of the crystal, though it may grow in another, or be amorphous.", "method": "Plane-wave PAW DFT in our DFT code. rev-vdW-DF2 made the structures and vibrations, from starts that learned potentials proposed, and r²SCAN+rVV10, optB88-vdW and RPBE are single points on those structures. optB88-vdW is close kin to rev-vdW-DF2, so their agreement shows little, and RPBE has no dispersion, so it binds large fragments too weakly. A star marks what is adsorbed. Each fragment is alone in its cell on a clean face, where a film that grows is crowded and rough. Energies are electronic, with no zero-point energy unless they say so. The slab is Ta48N48, with its lowest 56 atoms held, in a cell of 1.12 nm² by 27.5 Å, with a dipole correction. Its k-mesh is 2×2 shifted for structures and 3×3 shifted for energies, which are extrapolated from a Gaussian smearing of 0.2 eV. Each energy had a search for lower electronic states. rev-vdW-DF2's also tested for a magnet, and the other methods have spin only where it found one. Wavenumbers are with the slab held still, so by the reduced mass the stretch of a bond to one of its atoms is too low, by up to about half where that atom is much the lighter. Reactants and products are each at their lowest found, and apart, from runs that aren't among those timed here. Atoms count as bonded within 1.22 times the sum of their covalent radii plus 0.1 Å, and hollows of different stacking aren't told apart.", "search": "The learned potential PET-MAD began 18 scans and 40 guesses with the bonds half made, and refined the lowest, which it also tried at 24 other places. Another learned potential climbed from 32 copies of the lowest tops. DFT tried 1 of the lowest paths, and a lower one may exist. Moves between sites and conformers are taken to be faster than the step. One calculator jumped between all these structures, which is the likely cause of any warning on its trajectory's energy.", "known_errors": ["Against 15 barriers of small molecules on Ru, Rh, Ir and NiAl, derived from measurements (three are those of functionals that match molecular beams, one of them RPBE), the mean absolute error was 0.41 eV (46% of the mean size) in rev-vdW-DF2, 0.50 (55%) in r²SCAN+rVV10, 0.35 (39%) in optB88-vdW and 0.16 (18%) in RPBE. On average rev-vdW-DF2 put the 7 from the gas 0.56 eV (77%) too low, the 5 splittings on the surface 0.29 eV (31%) too low and the 3 recombinations 0.28 eV (22%) too high. In rev-vdW-DF2, 29 differences between them of over 0.2 eV (0.87 on average) were 58% off, and 86% had the right sign. So rev-vdW-DF2 missed our pass mark (0.2 eV and 25%, with differences under 50% off and 85% right in sign). RPBE met it. Trends between faces are barely tested. No measured case had a halogen, a precursor or a large ligand, or was on Mo or a silicide.", "In all 26 whole reactions that were checked against tabulated enthalpies (of metal halides, carbonyls and RuO₄), all four methods put the way from the gaseous precursor to the film too far uphill, by a mean 1.6 to 1.9 eV a molecule (47% to 57% of the mean size). Their spread doesn't show this error, and how it's shared among the steps is unknown.", "A random 162 steps were searched again on PET-MAD alone, about three times as hard and from another seed. In rev-vdW-DF2 its top was over 0.1 eV lower (about 14% of a typical barrier) in 24, and that much higher in 11. Only 10 of the lower ones were converged saddles that lead to the products, and those were at most 0.5 eV lower.", "As a test of the program alone, VASP made r²SCAN+rVV10 single points on the same structures for 1099 steps of smaller fragments without spin. Its barriers differed from our DFT code's by a mean 0.004 eV (0.6% of their mean size), and by at most 0.03."], "outcome": "The top is a saddle that was converged on DFT's forces, with a negative curvature along its mode. DFT relaxations from its two sides gave the structures before and after it. Those could stop at 0.05 eV/Å, so either may be a shelf and no true minimum.", "top_above_the_reactants_eV": {"rev-vdW-DF2": 1.62, "r²SCAN+rVV10": 1.78, "optB88-vdW": 1.65, "RPBE": 1.59, "range": "0.19 eV, 11% of their mean size (0.16 eV without RPBE)"}, "reaction_energy_eV": {"rev-vdW-DF2": 1.27, "r²SCAN+rVV10": 1.38, "optB88-vdW": 1.32, "RPBE": 1.18, "range": "0.20 eV, 16% of their mean size (0.11 eV without RPBE)", "signs": "agree"}, "rates": {"about": "By transition-state theory, at kT/h over the highest in free energy of the top and the two sides, with no tunnelling, diffusion or count of equivalent paths. Where two fragments meet, a constant is per site, and is to be multiplied by both coverages. The adsorbate's atoms vibrate harmonically on a rigid slab, with imaginary modes and those under 50 cm⁻¹ raised to that, which understates the entropy of what is loosely bound.", "°C": [200, 300, 400], "forward": {"rev-vdW-DF2_zero_point_change_to_the_top_eV": -0.05, "rev-vdW-DF2_prefactor_over_the_top_at_300_°C_per_s": "8.4e+12", "log10_rate_constant_per_s": {"rev-vdW-DF2": [-3.8, -0.8, 1.2], "r²SCAN+rVV10": [-5.5, -2.2, 0.1], "optB88-vdW": [-4.1, -1.1, 1.0], "RPBE": [-3.5, -0.6, 1.4], "range": [2.0, 1.6, 1.3], "range_without_RPBE": [1.7, 1.4, 1.1]}}, "backward": {"rev-vdW-DF2_zero_point_change_to_the_top_eV": -0.01, "rev-vdW-DF2_prefactor_over_the_top_at_300_°C_per_s": "4.5e+12", "log10_rate_constant_per_s": {"rev-vdW-DF2": [9.0, 9.7, 10.1], "r²SCAN+rVV10": [8.5, 9.2, 9.7], "optB88-vdW": [9.2, 9.8, 10.3], "RPBE": [8.3, 9.1, 9.7], "range": [0.9, 0.7, 0.6], "range_without_RPBE": [0.7, 0.6, 0.6]}}}, "in_rev-vdW-DF2": {"apart": {"Ta(N(CH3)2)2N*": "Ta to 1 N and 4 Ta; N to 1 Ta; N to 2 Ta", "Ta(N(CH3)2)2*": "Ta to 2 N and 4 Ta; N to 1 Ta", "N*": "N to 3 Ta"}, "along_the_path": {"before": {"eV_against_the_top_on_the_structures_mesh": -1.34, "parting_Ta1–N20_Å": 1.97, "bonded": "Ta to 2 N and 4 Ta; N to 1 Ta; N to 2 Ta"}, "top": {"eV_against_the_top_on_the_structures_mesh": 0.0, "parting_Ta1–N20_Å": 3.38, "bonded": "Ta to 2 N and 3 Ta; N to 1 Ta; N to 3 Ta"}, "after": {"eV_against_the_top_on_the_structures_mesh": -0.01, "parting_Ta1–N20_Å": 3.57, "bonded": "Ta to 2 N and 4 Ta; N to 1 Ta; N to 3 Ta"}}, "at_the_top": {"bonds_to_the_slab_Å": {"Ta1–N(s)": [1.98, 2.08], "Ta1–Ta(s)": [2.9, 3.01, 3.06], "N6–Ta(s)": [2.2], "N20–Ta(s)": [1.95, 2.27, 2.27]}, "own_bonds_Å": {"Ta1–N6": 2.17, "C2–N6": 1.47, "N6–C7": 1.48, "Ta1–N15": 1.98, "C11–N15": 1.44, "Ta1–C16": 2.78, "N15–C16": 1.45}, "bader_charge_e": -0.63, "bader_charges_e": {"Ta1": 1.81, "C2": 0.3, "N6": -1.2, "C7": 0.27, "C11": 0.37, "N15": -1.15, "C16": 0.32, "N20": -1.4}, "work_function_eV": {"clean": 4.28, "with_it": 3.44}, "d_band_centre_of_the_bonded_atoms_when_clean_eV": 0.92, "largest_move_of_a_slab_atom_Å": 0.22, "wavenumbers_cm-1": "36 61 66 81 82 101 117 144 156 180 182 196 227 254 256 270 277 295 309 395 460 487 531 617 879 910 1019 1045 1056 1062 1096 1108 1120 1173 1199 1251 1374 1387 1393 1394 1403 1415 1421 1429 1432 1436 1445 1461 2803 2863 2872 2877 2885 2912 2920 2926 2932 2959 3002 3018", "structure_Å": "Ta1 0.00 0.00 1.09; C2 2.81 -0.66 2.47; H3 2.39 -0.72 3.49; H4 3.87 -0.37 2.55; H5 2.75 -1.65 1.99; N6 2.07 0.32 1.66; C7 2.08 1.63 2.36; H8 1.38 2.34 1.89; H9 1.79 1.50 3.42; H10 3.08 2.09 2.30; C11 -1.58 1.09 3.62; H12 -2.62 0.76 3.74; H13 -1.59 2.04 3.06; H14 -1.15 1.28 4.62; N15 -0.80 0.11 2.89; C16 -0.73 -1.21 3.48; H17 -0.16 -1.89 2.80; H18 -0.20 -1.22 4.45; H19 -1.73 -1.66 3.61; N20 -3.08 1.20 0.41; Ta(s) -1.71 0.40 -1.22; Ta(s) 0.37 -2.26 -0.86; N(s) 0.39 1.01 -0.68; Ta(s) 2.61 0.36 -0.46; N(s) -1.20 -1.25 0.12; Ta(s) -4.88 0.44 -0.74; Ta(s) -2.94 2.93 -0.47"}}, "doubts": ["Some of these results are doubtful; see the notes after them."], "notes_on_the_results": {"doubts": ["On a rigid slab the saddle has no imaginary mode, so its lowest one is left out of the rates."]}, "run_times": ["a search for a fragment's poses with the learned potential PET-MAD (116 atoms): 1,032 s on 16 vCPUs (AMD EPYC).", "a search for a step's saddles with the learned potential PET-MAD (116 atoms): 2,222 s on 16 vCPUs (Intel Xeon).", "rev-vdW-DF2 search for a saddle and its ends in our DFT code, with the learned potential PET-MAD choosing the steps (116 atoms): 941 s on 16 vCPUs (Intel Xeon).", "rev-vdW-DF2 relaxation of a slab in our DFT code (96 atoms): 72 s on 16 vCPUs (AMD EPYC).", "rev-vdW-DF2 single point on a slab in our DFT code, with a search for lower electronic states, 3 runs (96 to 116 atoms): 88 to 1,844 s each on 16 vCPUs (AMD EPYC, Intel Xeon).", "r²SCAN+rVV10 single point on a slab in our DFT code, with a search for lower electronic states, 2 runs (96 to 116 atoms): 280 to 447 s each on 16 vCPUs (AMD EPYC).", "optB88-vdW single point on a slab in our DFT code, with a search for lower electronic states, 2 runs (96 to 116 atoms): 127 to 406 s each on 16 vCPUs (Intel Xeon).", "RPBE single point on a slab in our DFT code, with a search for lower electronic states, 2 runs (96 to 116 atoms): 103 to 278 s each on 16 vCPUs (Intel Xeon).", "searches for saddles and their ends with a learned potential, and not DFT (116 atoms): 15 s on one shared H100.", "rev-vdW-DF2 force constants of an adsorbate by finite differences in our DFT code, 4 runs (116 atoms): 861 to 2,535 s each on 16 vCPUs (AMD EPYC, Intel Xeon)."]}